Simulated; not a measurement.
{"formula": "Ba2MnB6O12", "space_group": "R-3", "property": "surface energy and band edges", "of": {"face": "(0 1 -1 5)", "termination": "O, with O at 0.20 Å, O at 0.42 Å and B at 0.53 Å beneath it as cut"}, "method": {"name": "r²SCAN+U (U = 1.7 eV on Mn) on a slab, with HSE06 for the band edges that are marked so", "program": "dft", "known_error": "Magnets with a gap are untested, and on ten faces of other crystals ionisation energies were on average 0.8 eV too low in r²SCAN and 0.4 eV off in HSE06, and up to 1.7 and 1.1 too low. No slab in those tests had a U."}, "notes": ["The slab was started in the crystal's magnetic order, and no other was tried at the face.", "The band edges are the crystal's own, and leave out the face's states in the gap.", "The moments are sizes, for each element's outermost atoms, however deep those lie. Each is within a sphere whose radius is about 0.4 of its atom's shortest bond, so a change in that bond at the face changes the value by that alone.", "The cut breaks 9.6 Ba–O (2.76 to 2.92 Å) and 2.4 Mn–O (2.22 Å) bonds per nm², for the two new faces together.", "With a U, the d or f electrons at a face may have several states, and no other was sought.", "The slab is bare and stoichiometric. A learned potential (PET-OMat) chose its cut and starting positions, from which r²SCAN+U relaxed it, with its middle held. A reconstruction may have been missed.", "The remaining notes are on the crystal's structure and ground state.", "In our tests on oxides of divalent Mn or Ni, the gap in r²SCAN with a U was mostly too narrow, by up to 1.8 eV.", "r²SCAN+U can choose the wrong magnetic order, or give one to a crystal that really has none."], "caution": "Some of these results are doubtful; see the notes after them.", "structure": {"cell": {"a": 7.118, "c": 16.92}, "sites": [["Ba", "6c", 0, 0, 0.2105], ["Mn", "3a", 0, 0, 0], ["B", "18f", 0.0522, 0.2217, 0.5874], ["O", "18f", 0.0022, 0.7598, 0.0828], ["O", "18f", 0.0497, 0.2133, 0.4113]], "relaxed_in": "r²SCAN+U (U = 1.7 eV on Mn)", "starting_structure": "a measured one from the Crystallography Open Database", "slab": {"atoms": 126, "thickness_A": 17.8, "surface_cell": {"a": 7.12, "b": 12.25, "gamma": 73.1}}}, "values": {"surface_energy_J_per_m2": 0.43, "ionisation_energy_eV": 5.14, "electron_affinity_eV": 1.0, "ionisation_energy_hse06_eV": 5.83, "electron_affinity_hse06_eV": 0.71, "gap_at_face_eV": 3.23, "filled_surface_states_above_valence_top_eV": 0.67, "empty_surface_states_below_conduction_bottom_eV": 0.24, "tensile_surface_stress_averaged_over_directions_N_per_m": 0.4, "outer_atoms_move_out_from_slab_middle_A": {"O": -0.31}, "moment_within_spheres_of_topmost_atoms_μB": {"Mn": 4.1}, "their_moment_within_spheres_in_the_crystal_μB": {"Mn": 4.33}}, "ground_state": {"method": "r²SCAN+U", "program": "dft", "energy_above_hull_meV_per_atom": 0, "magnetic_order": "ferromagnetic", "kind_of_order_is_decided_in_this_method": false}, "notes_on_the_results": {"notes": ["The lowest of the face's empty states lies only 1.24 eV under the vacuum level, and so may reach well outside the face.", "The remaining notes are on the crystal's structure and ground state.", "The magnetic order is undecided, since the lowest states are too close to rank with confidence.", "The gap depends on the order: in r²SCAN+U and on the same k-points, another state, with opposed spins and no net moment, has a gap that is 0.10 eV wider."]}, "run_times": {"this_property": ["The learned potential PET-OMat, first guess at the structure, which DFT may not use (21 atoms): 8 s on 4 vCPUs (Intel Xeon).", "The learned potential PET-OMat, screening and relaxations of candidate slabs, 4 runs: from 3.6 min (at most 96 atoms, 1 face) to 7.9 min (at most 96 atoms, 9 faces) on 16 vCPUs (Intel Xeon), summing to 24 min.", "r²SCAN+U relaxation in a fixed cell, 8 runs (spin-polarised, cell with vacuum): from 16 s (42 atoms, 9 k-points, 6 steps) to 2.3 min (126 atoms, 6 k-points, 5 steps) on 16 vCPUs (AMD EPYC), summing to 11 min.", "r²SCAN+U single point, 11 runs (spin-polarised): from 15 s (42 atoms, 30 k-points) to 90 s (126 atoms, 6 k-points, cell with vacuum) on 16 vCPUs (AMD EPYC), summing to 7.0 min.", "r²SCAN+U single point, 4 runs (spin-polarised): from 24 s (21 atoms, 45 k-points) to 35 s (42 atoms, 4 k-points, cell with vacuum) on 4 vCPUs (AMD EPYC), summing to 2.0 min.", "r²SCAN+U single point with band energies, 4 runs (spin-polarised, cell with vacuum): from 39 s (63 atoms, 9 k-points, bands at 8 k-points) to 4.0 min (126 atoms, 6 k-points, bands at 17 k-points) on 16 vCPUs (AMD EPYC), summing to 10 min.", "r²SCAN+U single point with band energies (21 atoms, 3×3×3 k-mesh, bands at 1 k-point, spin-polarised): 14 s on 4 vCPUs (AMD EPYC).", "HSE06 single point with band energies (21 atoms, 3×3×3 k-mesh, bands at 1 k-point, spin-polarised): 29 s on 16 vCPUs (AMD EPYC).", "HSE06 single point, 3 runs (spin-polarised, cell with vacuum): from 9.0 min (42 atoms, 4 k-points) to 28 min (84 atoms, 2 k-points) on 16 vCPUs (AMD EPYC), summing to 51 min.", "Together these used 28 vCPU-hours.", "These runs were for 4 cuts of its faces together."]}}